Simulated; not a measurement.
{"formula": "TiO2", "space_group": "Pbca", "property": "elastic stiffness", "method": {"name": "r²SCAN, from the stresses under strains of about 1% with the atoms relaxed, at 0 K", "program": "dft", "known_error": "In our tests of r²SCAN on semiconductors and insulators without moments, the bulk modulus was typically 6% from the measured one (167 crystals), and the shear modulus 4%, mostly too high (57)."}, "notes": ["The constants are the independent ones, in Voigt's notation, with x along a and y in the plane of a and b.", "The first three moduli are a polycrystal's, as Hill's means of Reuss's and Voigt's bounds, and they give the sound speeds and the Debye temperature. The hydrostatic bulk modulus is a single crystal's, in the limit of zero pressure. The minimum conductivity is Cahill's estimate of what vibrations alone would carry in the same solid fully disordered, at high temperature, and isn't the crystal's.", "An elastically stable crystal can still have unstable vibrations.", "The remaining notes are on the crystal's structure and ground state.", "The gap in r²SCAN is typically 20 to 30% too narrow, by our tests."], "structure": {"cell": {"a": 5.136, "b": 9.188, "c": 5.453}, "sites": [["Ti", "8c", 0.1382, 0.129, 0.0945], ["O", "8c", 0.0354, 0.7303, 0.11], ["O", "8c", 0.1829, 0.5102, 0.3509]], "relaxed_in": "r²SCAN", "starting_structure": "a measured one from the Crystallography Open Database"}, "values": {"bulk_modulus_GPa": 216, "shear_modulus_GPa": 89.7, "young_modulus_GPa": 236, "poisson_ratio": 0.32, "elastically_stable": true, "elastic_constants_GPa": {"C11": 316, "C12": 177, "C13": 153, "C22": 313, "C23": 165, "C33": 323, "C44": 88.6, "C55": 109, "C66": 105}, "density_g_per_cm3": 4.12, "hydrostatic_bulk_modulus_GPa": 216, "bulk_modulus_bounds_GPa": [216, 216], "shear_modulus_bounds_GPa": [88.3, 91.0], "universal_anisotropy_index": 0.15, "bulk_over_shear_modulus": 2.41, "young_moduli_along_x_y_z_GPa": [201, 188, 219], "linear_compressibilities_along_x_y_z_per_TPa": [1.57, 1.46, 1.61], "longitudinal_sound_speed_km_per_s": 9.02, "transverse_sound_speed_km_per_s": 4.66, "mean_sound_speed_km_per_s": 5.22, "debye_temperature_K": 705, "minimum_lattice_thermal_conductivity_W_per_m_K": 2.1}, "measured": ["Measured on TiO2 (tetragonal): Debye temperature 760 K (single crystal).", "Measured on TiO2 (phase not stated): Debye temperature 760 K (calorimetric, low-temperature limit).", "Measured on TiO2 (phase not stated): Debye temperature 760 K (limit as T approaches 0 K).", "Measured on TiO2 (rutile, P42/mnm): Poisson's ratio 0.28.", "Measured on TiO2 (tetragonal): Poisson's ratio 0.268 (polycrystal, 293 K).", "Measured on TiO2 (P42/mnm): Poisson's ratio 0.28 (296 K, purity 99.6%, sample density 4.01 g/cm3).", "Measured on TiO2 (tetragonal): Young's modulus 283 GPa.", "Measured on TiO2 (rutile, P42/mnm): Young's modulus 282 GPa (polycrystal, 298 K).", "Measured on TiO2 (rutile, P42/mnm): Young's modulus 293 GPa (isotropic average).", "Measured on TiO2 (rutile, P42/mnm): bulk modulus 206 GPa.", "Measured on TiO2 (rutile, P42/mnm): bulk modulus 215 GPa.", "Measured on TiO2 (rutile, P42/mnm): bulk modulus 211 GPa.", "Measured: density 4.1 g/cm³ (brookite).", "Measured: density 4.17 g/cm³ (brookite, given as relative density).", "Measured: density 4.11 g/cm³ (brookite).", "Measured on TiO2 (phase not stated): longitudinal speed of sound 9.26 km/s (298 K).", "Measured on TiO2 (rutile, P42/mnm): longitudinal speed of sound 9400 m/s (average value).", "Measured on TiO2 (rutile, P42/mnm): shear modulus 112.4 GPa (ultrasonic).", "Measured on TiO2 (phase not stated): shear modulus 111.5 GPa (ceramic, pore-free).", "Measured on TiO2 (rutile, P42/mnm): shear modulus 111 GPa.", "Measured on TiO2 (rutile, P42/mnm): transverse speed of sound 5.138 km/s (single crystal, 298 K, Hill average from single-crystal constants, ultrasonic pulse).", "Measured on TiO2 (rutile, P42/mnm): transverse speed of sound 5400 m/s (average value).", "Measured on TiO2 (rutile, P42/mnm): transverse speed of sound 5.04 km/s."], "ground_state": {"method": "r²SCAN", "program": "dft", "energy_above_hull_meV_per_atom": 0, "magnetic_order": "none"}, "run_times": {"this_property": ["r²SCAN relaxation in a fixed cell for the elastic constants, 7 runs (24 atoms, 72 k-points): from 9 s (2 steps) to 55 s (7 steps) on 16 vCPUs, summing to 3.5 min."]}}